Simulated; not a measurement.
{"formula": "Mg2Ag5Zn2", "space_group": "P-6m2", "property": "orbital make-up of the electronic states", "method": {"name": "r²SCAN, with Löwdin's projections of the states", "program": "our DFT code", "known_error": "In our tests on 61 crystals, our DFT code and VASP agreed within 0.05 eV on a centre and 1 point on a share nine times in ten, but another choice of orbitals often changes a share by 10 to 60% of itself, and typically moves a centre by 0.1 eV, or by 0.3 for an early metal's d and 0.7 for a metal's p."}, "notes": ["Our DFT code projects the states on free atoms' orbitals, made orthogonal by Löwdin's method, and our own script averages over energy, so counts and shares are approximate.", "A shell's centre is the mean energy of the middle 80% of its filled states, over all its element's atoms, and its marks are the means around their 10% and 90% points. Its count includes its share of the bonds, so a formally empty shell has one too.", "In our tests against measurement (in arXiv:1505.05245 and arXiv:2007.11150), r²SCAN put the d states of Zn and Cd 1.6 to 3.2 eV too high.", "Energies are from the Fermi level, and states are counted down to −12 eV, or −17 for Zn 3d. A shell may have gaps between its marks, so its centre is a mean and needn't be a level. Weight in a distant band can pull a mark far out, and the centre too.", "Densities of states are of both spins, and are converged to about 5%, except beside narrow peaks and in dips. Those at the Fermi level are averaged over about 0.1 eV, so beside a steep edge they take in its tail."], "caution": "Some of these results are doubtful; see the notes after them.", "values": {"filled_shells": {"Ag 4d": {"electrons_per_atom": 9.9, "centre_eV": -5.21, "lower_mark_eV": -6.3, "upper_mark_eV": -4.2}, "Zn 3d": {"electrons_per_atom": 10.0, "centre_eV": -7.57, "lower_mark_eV": -7.7, "upper_mark_eV": -6.9}}, "states_at_the_fermi_level_per_eV_per_atom": 0.27, "mean_states_per_eV_per_atom_in_ranges_from_the_fermi_level": {"−1.5 to 0 eV": 0.3, "−0.3 to 0 eV": 0.29, "0 to 0.3 eV": 0.25, "0 to 1.5 eV": 0.21}, "shares_at_the_fermi_level_percent": {"Ag 4d": 6, "the rest": 93}, "states_at_the_fermi_level_per_eV_per_atom_of_its_element": {"Ag 4d": 0.031, "Zn 3d": 0.004}}, "structure": {"cell": {"a": 4.55, "c": 8.502}, "sites": [["Mg", "1a", 0, 0, 0], ["Mg", "1d", "1/3", "2/3", 0.5], ["Ag", "1e", "2/3", "1/3", 0], ["Ag", "2g", 0, 0, 0.3342], ["Ag", "2h", "1/3", "2/3", 0.1694], ["Zn", "2i", "2/3", "1/3", 0.3198]], "relaxed_in": "r²SCAN", "starting_structure": "a calculated one from the Alexandria database"}, "ground_state": {"method": "r²SCAN", "program": "our DFT code", "energy_above_hull_meV_per_atom": 29, "magnetic_order": "none"}, "notes_on_the_results": {"notes": ["Within 1.5 eV of the Fermi level the density of states, per eV and atom and averaged over about 0.1 eV, is highest (0.32) at −0.60 eV. Within 1.5 eV of the Fermi level it is lowest (0.19) at +0.70 eV.", "The rest of the states lies in shells that aren't named, such as most elements' outer s, or in no orbital, as between the atoms. At the Fermi level it is so large that the named shells are a poor description. Most metals' empty p shells aren't projected on, so their neighbours' counts and shares take in part of that weight.", "The remaining notes are on the crystal's structure and ground state.", "The crystal's relaxation began in space group Amm2 with 9 atoms in the primitive cell, and ended within 0.03 Å of the higher symmetry of space group P-6m2."]}, "run_times": {"this_property": ["Our DFT code, r²SCAN single point with density of states (9 atoms, 324 k-points, 2,312-point k-mesh for the density of states): 38 s on 16 vCPUs (AMD EPYC)."]}}